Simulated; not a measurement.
{"molecule": "ZrF(OH)2", "what": "The cross section and rate for the ionisation of fluorodihydroxozirconium by electrons, with its polarisability, in the gas", "formula": "H2FO2Zr", "ligands": {"OH": "hydroxo"}, "about": "Each species is calculated as one molecule in vacuum, in its lowest form found. Molecules are chosen to fill series, and some have never been made.", "series": ["The ions of MF(OH)2, in the gas", "The ions of Zr(OH)2X, in the gas", "The ions of ZrFX2, in the gas", "The ions of ZrFₙ(OH)2, in the gas", "The ions of ZrF₃₋ₙ(OH)ₙ, in the gas", "The ions of ZrF(OH)ₙ, in the gas"], "method": {"structure": "The lowest form found of the neutral, a doublet, from starts that the learned potential OrbMol-v2 proposed. It was relaxed in ωB97X-D3(BJ), in PySCF.", "cross_section": "The binary-encounter-Bethe (BEB) model of Kim and Rudd (Phys. Rev. A 50, 3954), a formula with no fitted constant, on the binding and kinetic energies of Hartree–Fock orbitals from PySCF 2.15.1. Those are in def2-TZVP. The level with the largest share (100%) of the orbital that ωB97X-D3(BJ)'s ion lacks is moved to ωB97M-V's vertical ionisation energy, as is any that lies above that, and the others keep Hartree–Fock's energies, which are often too deep. The rates depend strongly on those levels, so they're rougher than the peak. It's the total over all the ions that a collision gives, but leaves out excitation followed by autoionisation. Orbitals of like energies are listed together. Atoms beyond Ne have that basis uncontracted, and SBKJC core potentials, after Huo and Kim (Chem. Phys. Lett. 319, 576). Ionisation from those cores is left out.", "on_G₀W₀'s_levels": "The same sum, on ωB97X-D3(BJ)'s orbitals in that basis, with their binding energies from PySCF's G₀W₀ (density-fitted, by analytic continuation), and with no level moved. Each estimates a band of the photoelectron spectrum, without spin–orbit coupling, though beyond about 20 eV a real band often breaks up into satellites. Levels that DFT puts deeper than 40 eV only keep DFT's energies, and are marked so. A level's make-up is Löwdin's, in the free atoms' orbitals. Each spin has levels of its own, which only roughly stand for the ion's multiplets.", "dipole_and_polarisability": "ωB97M-V without its VV10 term, in PySCF, with all electrons in x2c-TZVPPall and diffuse functions. The polarisability is the electronic part alone, from the dipole in small static fields."}, "checks_against_measurements": ["On 1 measured peak cross section of a transition metal's compound, BEB on Hartree–Fock's levels is off by 0.30 Å² (2.0%), but that is too few to judge. BEB on G₀W₀'s levels is off by 9.7%.", "The rates, and the cross sections away from the peak, aren't checked.", "On 23 measured first photoelectron bands of transition metals' compounds (mostly closed shells), G₀W₀ is off by a mean of 0.25 eV (2.6%) and at most 0.7 eV, which passes the limit of 5% that was set beforehand. Their deeper levels aren't checked.", "On 16 measured polarisabilities (of hydrides, halides, three metallocenes and OsO4), ωB97M-V is off by a mean of 0.31 Å³ (3.6%), which passes the limit of 6% that was set beforehand, as do its trends. It had no case like this one, so this counts as unchecked."], "vertical_ionisation_energy_eV": {"ωB97M-V": 7.01, "PBE0-D3(BJ)": 7.08, "r²SCAN-D4": 7.04, "B2GP-PLYP-D3(BJ)": 7.03, "CCSD(T)": 7.06}, "Hartree–Fock_orbitals_[binding_eV,kinetic_eV,electrons]": [[7.8, 28.7, 1, "moved to the ionisation energy"], [13.6, 57.6, 5], [13.9, 56.2, 3], [16.2, 79.0, 4], [16.9, 80.6, 2], [18.2, 57.2, 2], [18.8, 54.1, 2], [34.6, 73.6, 4], [39.2, 86.0, 2], [40.4, 42.1, 1], [42.4, 41.7, 3], [43.6, 62.2, 2], [68.9, 27.7, 2], [559.0, 794.4, 4], [713.8, 1013.4, 2]], "BEB_cross_section_Å²": {"8 eV": 0.165, "10 eV": 0.494, "12 eV": 0.769, "15 eV": 1.3, "20 eV": 2.81, "30 eV": 5.28, "50 eV": 7.58, "70 eV": 8.43, "100 eV": 8.63, "200 eV": 7.42, "500 eV": 4.67, "1000 eV": 2.91}, "its_peak": {"eV": 92, "Å²": 8.64}, "BEB_rate_coefficient_for_Maxwellian_electrons_m³_per_s": {"kT = 2 eV": {"value": 5.2e-16, "with_the_methods'_highest_and_lowest_ionisation_energies": [4.9e-16, 5.2e-16]}, "kT = 3 eV": {"value": 2.5e-15, "with_the_methods'_highest_and_lowest_ionisation_energies": [2.5e-15, 2.5e-15]}, "kT = 5 eV": {"value": 1.2e-14, "with_the_methods'_highest_and_lowest_ionisation_energies": [1.2e-14, 1.2e-14]}, "kT = 10 eV": {"value": 5.6e-14, "with_the_methods'_highest_and_lowest_ionisation_energies": [5.5e-14, 5.6e-14]}}, "on_G₀W₀'s_levels": {"G₀W₀_levels_[binding_eV,kinetic_eV,electrons,make-up]": [[6.9, 27.8, 1, "64% Zr 4d, 33% Zr 5s"], [12.1, 59.9, 6, "90% O 2p"], [12.5, 55.5, 2, "86% O 2p"], [14.2, 79.2, 4, "90% F 2p"], [14.7, 79.9, 2, "81% F 2p"], [16.7, 58.5, 2, "65% O 2p"], [17.3, 55.5, 2, "70% O 2p"], [30.0, 75.0, 4, "70% O 2s"], [34.2, 102.1, 2, "78% F 2s"], [37.2, 41.2, 2, "100% Zr 4p"], [37.9, 41.0, 2, "90% Zr 4p"], [38.5, 46.8, 2, "81% Zr 4p"], [60.8, 27.8, 2, "98% Zr 4s", "DFT's"], [522.7, 793.8, 4, "100% O 1s", "DFT's"], [672.4, 1012.9, 2, "100% F 1s", "DFT's"]], "BEB_cross_section_Å²": {"8 eV": 0.198, "10 eV": 0.544, "12 eV": 0.83, "15 eV": 1.84, "20 eV": 3.84, "30 eV": 6.6, "50 eV": 9.18, "70 eV": 10.0, "100 eV": 10.2, "200 eV": 8.6, "500 eV": 5.34, "1000 eV": 3.32}, "its_peak": {"eV": 88, "Å²": 10.2}, "BEB_rate_coefficient_for_Maxwellian_electrons_m³_per_s": {"kT = 2 eV": 6.2e-16, "kT = 3 eV": 3.2e-15, "kT = 5 eV": 1.6e-14, "kT = 10 eV": 7.1e-14}, "agreement": "Its first level, at 6.89 eV, is 2% below ωB97M-V's vertical ionisation energy. Its peak is 18% above that on Hartree–Fock's levels, and its rate at kT = 3 eV is 27% above theirs."}, "in_ωB97M-V": {"dipole_moment_D": 2.76, "mean_polarisability_Å³": 8.53}, "atoms_in_ωB97X-D3(BJ)_Å": "Zr 0.000 0.000 0.000; F -1.444 1.235 0.350; O 0.664 -1.095 1.440; H 1.065 -1.679 2.077; O 0.740 -0.102 -1.777; H 1.169 -0.219 -2.619", "run_times": ["ωB97X-D3(BJ) relaxations of a neutral species, with its vibrations, and its single points in four functionals and with spin–orbit coupling, and its ions at that structure, its Hartree–Fock orbitals and its dipole in small fields, in PySCF (6 atoms): 517 s on 4 vCPUs (AMD EPYC).", "ωB97X-D3(BJ) single points of a neutral and its cation, with the neutral's Hartree–Fock orbitals and G0W0 levels, in PySCF (6 atoms): 51 s on 4 vCPUs (Intel Xeon)."]}